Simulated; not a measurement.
{"formula": "PrMoO4Br", "space_group": "P-1", "property": "relaxed structure and formation energy", "method": {"name": "r²SCAN", "program": "our DFT code", "known_error": "On compounds of trivalent lanthanides with 4f in the core in our tests, it missed measured volumes by 1.5% and five formation enthalpies by 0.1 eV per atom on average. Its competing phases and elements may have used any of our builds. Put on one zero, their energies agreed within 0.13 meV per atom in nine of ten, but about one magnetic run in fifty ended in another state."}, "notes": ["The hull is built from a list of measured and predicted phases of these elements, in the same method. Most of those were relaxed by a learned potential and then loosely by DFT, which in a few left the potential's cell as it was.", "A label such as Pr1 counts that element's sites, in the structure's order.", "A real form can lie above another if it is made at high pressure or temperature. DFT can also misrank two forms, as r²SCAN puts rutile above anatase, and hcp Co above bcc.", "Pr is calculated as trivalent, with its 4f electrons held in the core, so their moment and levels are left out. Its PAW file is pslibrary's, regenerated with an added f projector that was set by agreement with VASP.", "Holding 4f in the core leaves false steps in formation energy from one lanthanide to the next. In our tests against measurement, and relative to La₂O₃, the sesquioxides in plain r²SCAN are bound too weakly by 0.4 eV for each Pr, 0.25 for Nd and 0.1 for Sm, and too strongly by up to 0.1 for Tb to Er and 0.2 for Tm. Gd's and Lu's, with 4f in the valence, are 0.15 and 0.2 too weak on that scale. The steps are smaller in alloys. The energy above the hull mostly cancels these steps. A frozen 4f shell overstates the lanthanides' contraction. In our r²SCAN tests against measured cells, insulators' volumes were typically 2% too large with Pr or Nd and 1 to 2% too small with Dy to Tm, against 0.5% too large with Y, La or Lu. Pr's filled 4f level can really lie above the anions' bands, and narrow the gap greatly. Pr₂O₃'s measured optical gap is 3.9 eV (quoted by Boust et al., arXiv:2110.00400), while in our test HSE06 gave 5.3 with Pr's 4f shell frozen.", "The gap in r²SCAN is usually too narrow, unless a real 4f level lies inside it."], "structure": {"cell": {"a": 7.013, "b": 7.493, "c": 11.352, "alpha": 106.46, "beta": 106.72, "gamma": 92.34}, "sites": [["Pr", "2i", 0.1039, 0.3581, 0.2318], ["Pr", "2i", 0.1443, 0.1261, 0.7309], ["Mo", "2i", 0.2334, 0.82, 0.1341], ["Mo", "2i", 0.2742, 0.59, 0.6313], ["O", "2i", 0.1079, 0.0199, 0.1784], ["O", "2i", 0.1246, 0.6645, 0.1991], ["O", "2i", 0.1641, 0.7924, 0.6962], ["O", "2i", 0.1764, 0.7336, 0.9663], ["O", "2i", 0.1825, 0.5104, 0.4622], ["O", "2i", 0.1888, 0.4313, 0.7019], ["O", "2i", 0.4647, 0.3684, 0.3218], ["O", "2i", 0.4932, 0.8699, 0.2065], ["Br", "2i", 0.2451, 0.0373, 0.4818], ["Br", "2i", 0.3068, 0.2899, 0.0197]], "relaxed_in": "r²SCAN", "before_relaxation": {"source": "a calculated one from the Materials Project", "space_group": "P-1", "cell": {"a": 7.086, "b": 7.565, "c": 11.39, "alpha": 106.12, "beta": 106.64, "gamma": 92.44}, "sites": [["Pr", "2i", 0.1053, 0.3544, 0.2314], ["Pr", "2i", 0.1466, 0.1276, 0.7304], ["Mo", "2i", 0.2317, 0.8175, 0.1339], ["Mo", "2i", 0.2762, 0.5938, 0.6309], ["O", "2i", 0.1057, 0.0187, 0.1776], ["O", "2i", 0.1219, 0.6605, 0.1999], ["O", "2i", 0.1631, 0.796, 0.6969], ["O", "2i", 0.1739, 0.7314, 0.9642], ["O", "2i", 0.1821, 0.5126, 0.4597], ["O", "2i", 0.1968, 0.4314, 0.7027], ["O", "2i", 0.4614, 0.3615, 0.3232], ["O", "2i", 0.4936, 0.8672, 0.2065], ["Br", "2i", 0.2428, 0.0339, 0.4806], ["Br", "2i", 0.3073, 0.2887, 0.0198]]}}, "values": {"formation_energy_eV_per_atom": -2.62, "energy_above_hull_meV_per_atom": 9, "band_gap_eV": 2.42, "gap_is_direct": false, "least_direct_gap_eV": 2.73, "density_g_per_cm3": 4.66, "volume_Å3_per_atom": 19.39, "magnetic_order_without_4f_moments": "none", "dimensions_of_bonding": 3, "is_polar": false, "nearest_neighbours_Å": {"Mo–O": 1.74, "Pr–O": 2.42, "Pr–Br": 3.0}, "neighbours": {"Pr1": "7 O at 2.42 to 2.78 Å and 1 Br at 3.07 Å", "Pr2": "5 O at 2.42 to 2.65 Å and 3 Br (1 at 3.00 and 2 at 3.01 Å)", "Mo1 and Mo2": "4 O at 1.74 to 1.80 Å [MoO₄ tetrahedron, angles 100 to 113°]", "O1, O2 and O3": "1 Mo at 1.79 to 1.80 Å and 2 Pr at 2.43 to 2.65 Å", "O4, O5, O7 and O8": "1 Mo at 1.74 to 1.75 Å and 1 Pr at 2.42 to 2.43 Å", "O6": "1 Mo at 1.78 Å and 2 Pr at 2.42 and 2.78 Å", "Br1": "2 Pr at 3.01 Å (106° apart)", "Br2": "2 Pr at 3.00 and 3.07 Å (132° apart)"}, "shortest_distances_of_other_pairs_Å": {"Pr–Mo": 3.41}, "lowest_mixture_of_other_formulas": [{"formula": "Pr2Mo3O12", "space_group": "C2/c", "share_of_atoms": 0.809, "formation_energy_eV_per_atom": -2.698, "structure_is_from": "the Materials Project"}, {"formula": "PrBr3", "space_group": "P6_3/m", "share_of_atoms": 0.191, "formation_energy_eV_per_atom": -2.188, "structure_is_from": "the Materials Project"}], "energy_above_that_mixture_meV_per_atom": -19}, "notes_on_the_results": {"notes": ["DFT reaches this structure both by itself and after a learned potential has taken the relaxation's first steps. No distortion of lower symmetry was looked for, except any that an order of spins or orbitals brings, so the crystal may be unstable against one.", "Through its 7 O and 1 Br, Pr1 shares edges with 2 Pr and 1 Mo, and corners with 1 Pr and 5 Mo. Through its 5 O and 3 Br, Pr2 shares edges with 3 Pr and 1 Mo, and corners with 1 Pr and 3 Mo. Through its 4 O, each Mo shares an edge with 1 Pr, and corners with 4 Pr.", "The formation energy is relative to double hcp Pr, bcc Mo, O₂ molecules and solid Br₂.", "The crystal lies 9 meV per atom above another structure of this formula, one built by analogy with a form of LaMoO₄Br, in space group Pc. That structure has a formation energy of −2.628 eV per atom and 16.5 Å³ per atom, and is listed with 28 atoms in its primitive cell. On its own mesh of k-points, that structure's gap is 2.2 eV in r²SCAN.", "The relaxed crystal is itself among the listed phases, one from the Materials Project, and the Materials Project or the COD lists a sample in its space group.", "No moments survive from a start with parallel spins.", "The band gap is indirect, from the zone-boundary point k = (0, 0.5, −0.5) to the zone-boundary point k = (0.5, 0, −0.5). The least direct gap lies at a point near k = (0.12, 0.03, −0.3). Here k is in the reciprocal axes of the conventional cell."]}, "run_times": {"relaxation_and_ground_state": ["The learned potential PET-OMat, first guess at the structure, which DFT may not use (28 atoms): 12 s on 4 vCPUs (Intel Xeon).", "Our DFT code, r²SCAN single point, 3 runs (28 atoms): from 13 s (24 k-points, spin-polarised) to 22 s (96 k-points) on 16 vCPUs (AMD EPYC), summing to 50 s.", "Our DFT code, r²SCAN relaxation, 2 runs (28 atoms): 15 s (12 k-points, 5 steps) and 19 s (24 k-points, 7 steps) on 16 vCPUs (AMD EPYC).", "Our DFT code, r²SCAN single point with band energies, 3 runs (28 atoms, 24 k-points): from 13 s (bands at 30 k-points) to 27 s (bands at 107 k-points) on 16 vCPUs (AMD EPYC), summing to 56 s.", "Together these used 38 vCPU-minutes."]}}